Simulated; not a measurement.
{"formula": "NdBi2O4Cl", "space_group": "P4/mmm", "property": "Bader charges", "method": {"name": "r²SCAN, with Bader's analysis of the density", "program": "our DFT code", "known_error": "In our tests on ten compounds of lanthanides with 4f in the core, our DFT code's charge on the lanthanide was 0.03 to 0.08 e higher than VASP's, and no other element's differed by more."}, "notes": ["A Bader charge is not an oxidation state: in a salt it's usually smaller, and in an alloy it also counts how the atoms share the space.", "Our own script averages the atoms' charges, and gives any maximum of the density on a bond between two like atoms of a non-metal or metalloid to those atoms.", "The values leave out spin–orbit coupling.", "The remaining notes are on the crystal's structure and ground state.", "Nd is calculated as trivalent, with its 4f electrons held in the core, so their moment and levels are left out. Its PAW file is pslibrary's, regenerated with an added f projector that was set by agreement with VASP.", "The gap in r²SCAN is typically 20 to 30% too narrow, by our tests.", "With spin–orbit coupling a gap in r²SCAN is usually too narrow, so it needn't be nearer the real one than the gap without.", "The ground state's values with spin–orbit coupling are our DFT code's without it, plus the changes that VASP finds in r²SCAN, since our DFT code can't add it with our PAW files that hold 4f electrons in the core."], "caution": "The crystal's structure or ground state is in some doubt; see the notes after the results.", "values": {"mean_charges_e": {"Nd": 2.25, "Bi": 1.89, "O": -1.31, "Cl": -0.78}, "mean_basin_volumes_Å3": {"Nd": 15.7, "Bi": 20.3, "O": 13.6, "Cl": 29.2}}, "structure": {"cell": {"a": 3.925, "c": 9.087}, "sites": [["Nd", "1a", 0, 0, 0], ["Bi", "2h", 0.5, 0.5, 0.281], ["O", "4i", 0, 0.5, 0.1621], ["Cl", "1b", 0, 0, 0.5]], "relaxed_in": "r²SCAN", "starting_structure": "a measured one from the Crystallography Open Database"}, "ground_state": {"method": "r²SCAN", "program": "our DFT code", "energy_above_hull_meV_per_atom": 0, "magnetic_order_without_4f_moments": "none"}, "notes_on_the_results": {"notes": ["The remaining notes are on the crystal's structure and ground state.", "The ground state's band edges weren't searched for again with spin–orbit coupling, so its gap with that may be too wide."]}, "run_times": {"this_property": ["Our DFT code, r²SCAN single point with Bader charges (8 atoms, 256 k-points): 10 s on 4 vCPUs (AMD EPYC)."]}}